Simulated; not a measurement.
{"formula": "MnFeSi2O6", "space_group": "C2/c", "property": "orbital make-up of the electronic states", "method": {"name": "r²SCAN+U (U = 1.7 eV on Mn and 2.5 eV on Fe), with Löwdin's projections of the states", "program": "our DFT code", "known_error": "In our tests on eleven compounds of Cr to Ni, VASP's U, which acts on other orbitals than our DFT code's, gave the d states 1 to 9 points more of the valence edge, in one made the lowest empty state another band's, and moved the d states' centre up by up to 0.4 eV and the anion's p down by up to 0.6 in the five where those were compared, while another choice of orbitals often changes a share by 10 to 60% of itself."}, "notes": ["Our DFT code projects the states on free atoms' orbitals, made orthogonal by Löwdin's method, and our own script averages over energy, so counts and shares are approximate.", "A shell's centre is the mean energy of the middle 80% of its filled states, over all its element's atoms, and its marks are the means around their 10% and 90% points. Its count includes its share of the bonds, so a formally empty shell has one too.", "What a shell has below the lowest energy that is counted, as in the 2s bands of N, O and F, is left out, so its count can be short.", "Energies are from the valence-band top, and states are counted down to −12 eV. A shell may have gaps between its marks, so its centre is a mean and needn't be a level. Weight in a distant band can pull a mark far out, and the centre too.", "The U lowers the filled states of the shell that it acts on and raises the empty ones, so these figures depend on its size.", "The shares of the highest filled and the lowest empty state are means over any states that are degenerate with them. Those within 0.3 eV can differ, since a flatter band nearby can outweigh that state.", "The remaining notes are on the crystal's structure and ground state.", "In our tests on oxides, the gap in r²SCAN with a U missed measured ones by 0.5 eV on average, and was about as often too wide as too narrow.", "r²SCAN+U can choose the wrong magnetic order, or give one to a crystal that really has none."], "caution": "Some of these results are doubtful; see the notes after them.", "values": {"filled_shells": {"Mn 3d": {"electrons_per_atom": 5.2, "centre_eV": -2.26, "lower_mark_eV": -5.1, "upper_mark_eV": -0.3}, "Fe 3d": {"electrons_per_atom": 6.2, "centre_eV": -3.21, "lower_mark_eV": -6.0, "upper_mark_eV": -0.3}, "Si 3p": {"electrons_per_atom": 0.9, "centre_eV": -6.09, "lower_mark_eV": -8.3, "upper_mark_eV": -3.3}, "O 2p": {"electrons_per_atom": 5.2, "centre_eV": -4.38, "lower_mark_eV": -7.5, "upper_mark_eV": -2.0}}, "shares_within_0.3_eV_of_the_valence_band_top_percent": {"Fe 3d": 46, "Mn 3d": 28, "O 2p": 22, "Si 3p": 1, "the rest": 3}, "shares_within_0.3_eV_of_the_conduction_band_bottom_percent": {"Fe 3d": 23, "O 2p": 5, "Si 3p": 2, "Mn 3d": 1, "the rest": 70}, "shares_of_the_highest_filled_state_percent": {"Fe 3d": 43, "Mn 3d": 28, "O 2p": 27, "Si 3p": 1, "the rest": 2}, "shares_of_the_lowest_empty_state_percent": {"Fe 3d": 15, "O 2p": 3, "Mn 3d": 1, "the rest": 81}}, "structure": {"cell": {"a": 9.852, "b": 9.311, "c": 5.318, "beta": 109.41}, "sites": [["Mn", "4e", 0, 0.1013, 0.25], ["Fe", "4e", 0, 0.7487, 0.25], ["Si", "8f", 0.1992, 0.4157, 0.2313], ["O", "8f", 0.1213, 0.2646, 0.1258], ["O", "8f", 0.1261, 0.0875, 0.6613], ["O", "8f", 0.1464, 0.5265, 0.9754]], "relaxed_in": "r²SCAN+U (U = 1.7 eV on Mn and 2.5 eV on Fe)", "starting_structure": "a calculated one from the Alexandria database"}, "ground_state": {"method": "r²SCAN+U", "program": "our DFT code", "energy_above_hull_meV_per_atom": 3, "magnetic_order": "antiferromagnetic"}, "notes_on_the_results": {"notes": ["The rest of the states lies in shells that aren't named, such as most elements' outer s, or in no orbital, as between the atoms. At the conduction-band bottom it is so large that the named shells are a poor description. Most metals' empty p shells aren't projected on, so their neighbours' counts and shares take in part of that weight.", "The remaining notes are on the crystal's structure and ground state.", "The crystal's relaxation moved far from the starting structure.", "The electrons with a U may settle in several states, and this is the lowest that a search found in this cell."]}, "run_times": {"this_property": ["Our DFT code, r²SCAN+U single point with density of states (20 atoms, 80 k-points, 891-point k-mesh for the density of states, spin-polarised): 2.0 min on 16 vCPUs (AMD EPYC)."]}}